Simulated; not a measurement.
{"formula": "YIr", "space_group": "Pm-3m", "property": "relaxed structure and ground state", "method": {"name": "r²SCAN", "program": "dft", "spin_orbit_shift_from": {"band gap": "r²SCAN+SOC", "formation energy": "r²SCAN+SOC"}, "in_general": "The crystal is relaxed with density functional theory in a plane-wave PAW code, using r²SCAN, a meta-GGA functional, with spin. DFT starts from a learned potential's guess (PET-MAD or PET-OMat) where that lies near the starting structure, and from the starting structure too where the guess goes far. A few collinear magnetic orders are tried wherever a moment survives, and the relaxation keeps the starting symmetry unless such an order lowers it. All this is at 0 K, for perfectly ordered crystals, without zero-point energy, spin–orbit coupling, a Hubbard U or long-range dispersion forces."}, "structure": {"cell": {"a": 3.417}, "sites": [["Y", "1a", 0, 0, 0], ["Ir", "1b", 0.5, 0.5, 0.5]], "relaxed_in": "r²SCAN", "starting_structure": "a measured one from the Crystallography Open Database", "before_relaxation": {"space_group": "Pm-3m", "cell": {"a": 3.4}, "sites": [["Y", "1a", 0, 0, 0], ["Ir", "1b", 0.5, 0.5, 0.5]]}}, "values": {"volume_Å3_per_atom": 19.95, "density_g_per_cm3": 11.7, "formation_energy_eV_per_atom": -0.863, "cohesive_energy_eV_per_atom": 6.48, "band_gap_eV": 0.0, "formation_energy_with_spin_orbit_eV_per_atom": -0.837, "band_gap_with_spin_orbit_eV": 0.0, "magnetic_order": "antiferromagnetic", "net_spin_moment_μB_per_formula_unit": 0.0, "largest_atomic_spin_moment_μB": 0.22}, "measured": ["Measured at an unlisted temperature: a = 3.400 Å (Zeitschrift für Metallkunde 80, 192, 1989; COD 1523282). The relaxed volume is 1.5% larger."], "notes_on_the_results": {"notes": ["Relaxed YIr: space group Pm-3m, 2 atoms in the primitive cell, 19.95 Å³ per atom, 11.70 g/cm³", "Neighbours: Y has 8 Ir at 2.96 Å and 6 Y at 3.42 Å. Ir has 8 Y at 2.96 Å and 6 Ir at 3.42 Å.", "Formation energy: −0.863 eV per atom, from hcp Y (space group P6_3/mmc, ferromagnetic in r²SCAN, unlike the real metal; the moments lower it by about 40 meV per atom) and fcc Ir (space group Fm-3m).", "Cohesive energy: 6.48 eV per atom, from free atoms. The elements' own are Y 4.12, Ir 7.12. The calculated values leave out spin–orbit coupling.", "Magnetism: undecided, since the lowest states are too close to rank with confidence. The results here are for one of them, which is antiferromagnetic, with no net moment. Spins are opposed in 1/3 of the Ir–Ir pairs at 3.42 Å and in 2/3 at 4.83 Å. The spins form alternating (100) layers, 3.4 Å apart. The moments within atomic spheres, whose radii are about 0.4 of each atom's shortest bond and so grow with it, are Ir ±0.22 μB. DFT often gives a metal weak moments that the real one lacks, so these may not be real.", "This is the lowest state found from six collinear starts. On the structure relaxed from parallel spins, rougher runs with fewer k-points give the states these energies in meV per Ir, by the share of Ir–Ir pairs that are opposed: parallel, 0; this order (1/3 at 3.42 Å), +2.4; no moments, +10.1. With each relaxed and with the full k-points, this state lies 3.1 meV per Ir below parallel spins.", "This order strains the crystal by up to 0.9%, which is averaged out in the structure above.", "Band gap (r²SCAN): none, as the valence and conduction bands overlap, by at least 0.43 eV. The density of states at the Fermi level, averaged over about 0.1 eV, is 0.25 per eV per atom.", "Band gap in r²SCAN, with spin–orbit coupling: none, as the valence and conduction bands overlap by at least 0.34 eV. Without it there is none, as they overlap by at least 0.43 eV. The two overlaps come from different k-points, so a change in them needn't all be the coupling's. The coupling raises the density of states at the Fermi level by 0.02 per eV per atom, to 0.27.", "Spin moments in μB with the coupling (and without it, on the same k-mesh), started from the ground state's own along c: Ir 0.18 (0.22). Orbital moments aren't counted.", "In r²SCAN the coupling raises the formation energy by 0.026 eV per atom, to −0.837."]}, "run_times": {"this_calculation": ["r²SCAN single point, 8 runs: from 4 s (2 atoms, 1,372 k-points, light settings) to 14 s (4 atoms, 864 k-points, spin-polarised, light settings) on 4 vCPUs (Intel Xeon), summing to 64 s.", "r²SCAN relaxation, 5 runs (spin-polarised): from 10 s (2 atoms, 2,916 k-points, 4 steps) to 30 s (4 atoms, 486 k-points, 8 steps) on 4 vCPUs (Intel Xeon), summing to 88 s.", "r²SCAN relaxation (4 atoms, 2,744 k-points, spin-polarised, 5 steps): 16 s on 16 vCPUs (AMD EPYC).", "r²SCAN single point, 2 runs (spin-polarised, light settings): 9 s (4 atoms, 686 k-points) and 25 s (8 atoms, 432 k-points) on 4 vCPUs (Intel Xeon).", "r²SCAN single point with band energies, 2 runs (4 atoms, 2,744 k-points, spin-polarised): 14 s (bands at 256 k-points) and 17 s (bands at 813 k-points) on 16 vCPUs (Intel Xeon).", "r²SCAN single point with band energies, 2 runs (4 atoms, 2,744 k-points, spin-polarised): 35 s (bands at 57 k-points) and 38 s (bands at 64 k-points) on 4 vCPUs (Intel Xeon).", "r²SCAN single point with density of states (4 atoms, 1,728 k-points, spin-polarised): 27 s on 4 vCPUs (Intel Xeon).", "r²SCAN+SOC single point with density of states (4 atoms, 1,728 k-points): 1.9 min on 16 vCPUs (Intel Xeon).", "r²SCAN+SOC single point with band energies (4 atoms, 1,728 k-points, bands at 14 k-points): 66 s on 16 vCPUs (Intel Xeon).", "Together these used 79 vCPU-minutes."]}}